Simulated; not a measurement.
{"formula": "SrTa2O3(PO4)2", "space_group": "R-3m", "property": "Seebeck coefficient against doping and temperature", "of": {"carriers": "holes"}, "method": {"name": "Boltzmann equation at a constant relaxation time, on HSE06's bands with spin–orbit coupling, as our own script fitted them to its levels and r²SCAN's", "program": "The DFT code and BoltzTraP2 26.3.1", "known_error": "In our only tests with gaps over 1 eV in r²SCAN, on three oxides and TiCoSb, whose gaps reach 2.2 eV, it fell short of all 14 measured coefficients, typically by a third. Our checks add no k-points between the lines that a note describes, so a value can occasionally be off by several times what they show, above all where many bands cross near an edge, as in a supercell."}, "notes": ["Each mass is that of one parabolic band with as many holes and the same conductivity or Seebeck coefficient.", "The values without an axis are for grains of all orientations side by side.", "While one sign of carrier conducts, the coefficient depends on how the relaxation time changes with energy, and not on its length. The second set of values has scattering in proportion to the density of states, which in doped crystals missed measurements by more, nearly always falling short, and sometimes had the wrong sign.", "Doping only moves the Fermi level in the static crystal's bands, which is crude at 10²¹ per cm³. Phonon drag and polarons are left out, and whether the crystal can be so doped or so heated isn't calculated.", "The remaining notes are on the crystal's structure and ground state.", "In a wide-gap oxide of Ti, V, Nb, Ta, Mo or W, the gap in r²SCAN is typically 0 to 15% below the measured edge of absorption, by our tests."], "caution": "Some of these results are doubtful; see the notes after them.", "structure": {"cell": {"a": 5.268, "c": 27.808}, "sites": [["Sr", "3a", 0, 0, 0], ["Ta", "6c", 0, 0, 0.1272], ["P", "6c", 0, 0, 0.3937], ["O", "6c", 0, 0, 0.3398], ["O", "9d", 0.5, 0, 0.5], ["O", "18h", 0.1594, 0.8406, 0.5866]], "relaxed_in": "r²SCAN", "starting_structure": "a calculated one, made by putting other elements into a structure from the Materials Project or the Crystallography Open Database and relaxing it with the learned potential PET-OMat"}, "values": {"net_doping_per_cm3": [1e+18, 1e+19, 1e+20, 1e+21], "seebeck_coefficient_microvolt_per_K": {"300 K": [745, 547, 349, 150], "600 K": [792, 593, 395, 195], "900 K": [824, 625, 427, 228]}, "seebeck_coefficient_with_scattering_by_density_of_states_microvolt_per_K": {"300 K": [681, 483, 292, 125], "600 K": [770, 572, 374, 181], "900 K": [814, 615, 417, 222]}, "seebeck_coefficient_by_axis_microvolt_per_K": {"a": {"300 K": [744, 546, 348, 148], "600 K": [790, 592, 393, 193], "900 K": [824, 625, 427, 228]}, "c": {"300 K": [747, 549, 351, 155], "600 K": [795, 596, 398, 198], "900 K": [824, 626, 427, 228]}}, "conductivity_over_relaxation_time_1e18_per_ohm_m_s": {"300 K": [0.013, 0.13, 1.3, 12], "600 K": [0.0097, 0.097, 0.97, 9.0], "900 K": [0.0076, 0.076, 0.75, 7.0]}, "conductivity_over_relaxation_time_by_axis_1e18_per_ohm_m_s": {"a": {"300 K": [0.013, 0.13, 1.3, 12], "600 K": [0.0096, 0.096, 0.95, 8.8], "900 K": [0.0074, 0.074, 0.73, 6.9]}, "c": {"300 K": [0.013, 0.13, 1.3, 12], "600 K": [0.01, 0.1, 1.0, 9.4], "900 K": [0.0079, 0.079, 0.78, 7.4]}}, "fermi_level_below_the_valence_band_top_eV": {"300 K": [-0.15, -0.09, -0.03, 0.04], "600 K": [-0.37, -0.25, -0.13, 0.0], "900 K": [-0.6, -0.42, -0.24, -0.05]}, "conductivity_mass_in_electron_masses": {"300 K": [2.1, 2.1, 2.2, 2.3], "600 K": [2.9, 2.9, 2.9, 3.1], "900 K": [3.7, 3.7, 3.8, 4.0]}, "seebeck_mass_in_electron_masses": {"300 K": [7.0, 7.0, 7.0, 6.1], "600 K": [5.0, 5.0, 5.0, 4.6], "900 K": [4.3, 4.3, 4.3, 4.1]}, "highest_power_factor_over_relaxation_time_1e10_W_per_m_K2_s": {"300 K": 29, "600 K": 34, "900 K": 37}, "doping_at_that_power_factor_per_cm3": {"300 K": 7e+20, "600 K": 1e+21, "900 K": 1e+21}, "seebeck_coefficient_at_that_power_factor_microvolt_per_K": {"300 K": 180, "600 K": 195, "900 K": 228}, "gap_of_these_bands_eV": 4.15}, "ground_state": {"method": "r²SCAN", "program": "dft", "energy_above_hull_meV_per_atom": 32, "magnetic_order": "none"}, "notes_on_the_results": {"notes": ["The bands are r²SCAN's, corrected by a fit to HSE06's own levels at 35 k-points. Near the edges the fit misses a point that is left out of it by about 2 meV, on average.", "The bands have a gap of 4.15 eV, against a gap of 3.08 eV in r²SCAN with spin–orbit coupling.", "Within 0.3 eV of their top, the valence bands have maxima at Γ (one valley), at Γ (one valley, 0.02 eV lower), at Γ (one valley, 0.16 eV lower) and at the zone-boundary point k = (0, 0, 1.5) (one valley, 0.29 eV lower). Here k is in the reciprocal axes of the conventional cell. Valleys with a barrier of under 15 meV between them count as one. Where two bands cross, the interpolation can make the crossing look like a valley.", "The sums count the calculated bands' states within 1.2 eV of the band edges, with BoltzTraP2's limit on the Fermi function's argument (fd._FD_XMAX) set to 60. For the second set, our script finds the mean squared velocity at each energy in bins of 0.005 meV, on up to eight randomly shifted k-meshes.", "BoltzTraP2 interpolated the bands from 246 k-points that symmetry leaves distinct, and misses further points near the edges by about 2 meV. The crystal's lattice planes lie up to 9.3 Å apart, so each k-point near a band edge was put on a line of 16 across the zone, at right angles to those planes. As a check, the sums were repeated with lines of half as many, and with a Fourier series that is smoother from one line to the next, each time with other random shifts. That changes the given tables of Seebeck coefficients and conductivities by 2% or less, with a coefficient's size taken as at least 86 μV/K and at most 500.", "The highest power factor is sought among the dopings of 10¹⁷ to 10²¹ per cm³ that give the coefficient the carriers' own sign, and leave the Fermi level within 0.5 eV of the gap. At 600 and 900 K it is still rising at one of those limits."]}, "run_times": {"this_property": ["r²SCAN+SOC single point with band energies, 4 runs (16 atoms, 49 k-points): from 7 s (bands at 5 k-points) to 31 s (bands at 108 k-points) on 16 vCPUs (AMD EPYC), summing to 55 s.", "Gaussian-process model of a hybrid's correction to the bands, 3 runs: 1 to 2 s each on 4 vCPUs (Intel Xeon), summing to 4 s.", "HSE06+SOC single point with band energies, 2 runs (16 atoms, 25 k-points, light settings): 1.8 min (bands at 12 k-points) and 2.7 min (bands at 18 k-points) on 16 vCPUs.", "r²SCAN+SOC single point with band energies, 2 runs (16 atoms, 49 k-points, bands at 72 k-points): 42 to 46 s each on 16 vCPUs (Intel Xeon).", "BoltzTraP2, band interpolation and Boltzmann transport, 3 runs (16 atoms, 12 bands): from 18 s to 18 s (both of those: 246 irreducible k-points) on 4 vCPUs (Intel Xeon), summing to 54 s.", "BoltzTraP2, band interpolation and search for valleys (16 atoms, 12 bands, 108 irreducible k-points): 3 s on 4 vCPUs (Intel Xeon).", "Together these used 1.9 vCPU-hours."]}}